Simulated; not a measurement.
{"formula": "FeRh5Pd2", "space_group": "I4/mmm", "property": "magnetocrystalline anisotropy and orbital moments", "method": {"name": "r²SCAN with spin–orbit coupling, in the projected form, by second variation, summed by tetrahedra", "program": "dft", "known_error": "On 20 ferromagnetic metals in our tests, given their measured structures and orders, it had the measured easy direction for 16 and the anisotropy constant within a factor of two for 10, but another order can reverse its sign. r²SCAN has no unique form for spins that can tilt. On 60 random magnets with small cells, in the DFT code but with smearing, older PAW data and coarser k-meshes, the spin–orbit part in its multicollinear form, which we trust less, differed from the projected form's by a median of 21%, and had the other sign for 6. In the projected form, second variation came within 10% of self-consistent runs for 56 of the 58 of those that had both."}, "notes": ["The anisotropy field is 2K/M, the magnetic hardness is √(K/μ₀M²), and the bound on the energy product is for a coercivity as large as that field.", "The anisotropy is for 0 K, and includes the dipolar energy. We haven't tested the orbital moments against measurements.", "An element's sites are numbered as they come in the structure.", "The remaining notes are on the crystal's structure and ground state.", "r²SCAN puts the magnetic metals Cr, Fe and Co too low in energy beside many of their compounds, so one that has been made can seem unstable, most of all where that element is among its competing phases.", "r²SCAN can give a metal moments that are too large, or that the real one lacks, and can choose the wrong order."], "caution": "Some of these results are doubtful; see the notes after them.", "values": {"anisotropy_constant_MJ_per_m3": 0.18, "anisotropy_energy_meV_per_magnetic_atom": 0.13, "easy_axis": "c", "direction_is_clear_of_the_k_point_error": true, "anisotropy_field_T": 0.8, "magnetic_hardness_parameter": 0.84, "bound_on_the_energy_product_kJ_per_m3": 64, "spin_magnetisation_T": 0.57, "orbital_moments_μB": {"spins along c": {"Fe": 0.054, "Rh1": 0.005, "Rh2": 0.025, "Pd": 0.02}, "spins along [110]": {"Fe": 0.058, "Rh1": 0.006, "Rh2": 0.024, "Pd": 0.017}}}, "structure": {"cell": {"a": 3.808, "c": 15.355}, "sites": [["Fe", "2a", 0, 0, 0], ["Rh", "2b", 0, 0, 0.5], ["Rh", "8g", 0, 0.5, 0.1199], ["Pd", "4e", 0, 0, 0.2517]], "relaxed_in": "r²SCAN", "starting_structure": "a calculated one from the Alexandria database"}, "ground_state": {"method": "r²SCAN", "program": "dft", "energy_above_hull_meV_per_atom": 61, "magnetic_order": "ferromagnetic"}, "notes_on_the_results": {"notes": ["Spin–orbit coupling is added to the collinear state by second variation. In r²SCAN the spin moments within atomic spheres are Fe 3.40, Rh1 0.24, Rh2 0.38, Pd 0.21 μB. The magnetic atoms are taken to be those of Fe.", "The easy axis is c. Spins at right angles to it, along [110], cost 0.126 meV per magnetic atom more, so K = 0.181 MJ/m³, to within about 0.075 from the k-points and how they are summed.", "In meV per magnetic atom, the energy along [110] less that along c is made of +0.186 from spin–orbit coupling in second variation with smearing, −0.031 from removing the smearing and −0.030 from the dipolar fields between the atoms (without a sample's shape). Half the change in each element's spin–orbit energy is Fe −0.141, Rh +0.503, Pd −0.207. That splits what two elements cause together equally between them, and would add up to the first part if second order were exact.", "Orbital moments are means over a site's atoms, projected on orthogonalised (Löwdin) atomic orbitals, in second variation, and positive where parallel to the atom's spin.", "The elements' parts nearly cancel, so second variation may be far off a self-consistent result.", "The dipolar part is summed over the spin density of the run without spin–orbit coupling. It leaves out each atom's field on itself, taking an atom to be all the points that lie nearest to it.", "In its projected form, r²SCAN sees the spin density only along the direction that is being tested, so a tilt of the spins away from that direction has no exchange field.", "The finest k-mesh has 13,824 points. The directions' energies are summed on it by tetrahedra, which have no smearing but converge more slowly with the k-mesh. The density, the spin and orbital moments and the elements' shares have a Gaussian smearing of 0.1 eV. The PAW data and the cutoff, of 561 eV, are the defaults of the DFT code."]}, "run_times": {"this_property": ["r²SCAN single point (8 atoms, 512 k-points, spin-polarised): 23 s on 4 vCPUs (Intel Xeon).", "NumPy and SciPy, dipolar sum over the spin density: 4 s on 4 vCPUs (Intel Xeon).", "r²SCAN single point with force-theorem magnetic anisotropy, continued from the converged state, 3 runs (8 atoms, 512 k-points, spin-polarised): from 77 s to 7.8 min (13,824-point k-mesh for the non-self-consistent bands) on 4 vCPUs (Intel Xeon), summing to 13 min.", "Together these used 54 vCPU-minutes."]}}